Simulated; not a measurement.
{"material": "amorphous B₀.₈La₀.₂O₁.₅ on GaN", "family": "amorphous insulators on GaN and silicon carbide", "design": {"channel": "GaN", "host": "B", "guest": "La", "share": 0.2, "nitrogen": 0}, "what": "one cell of amorphous B₀.₈La₀.₂O₁.₅", "formula": "La10B40O75", "method": "Quenched from the melt with the learned potential PET-MAD, which also gave the vibrations, and relaxed with its cell in r²SCAN (our DFT code). The gap with vibrations is from one snapshot, so its difference from the gap at rest is noisy. A gap is at Γ. It passes over one filled level for every 20 anions, and up to as many empty ones that are spread over fewer than ten atoms. The optical permittivity is from r²SCAN in VASP.", "check_against_measurements": {"summary": "Barriers for holes were compared with 18 photoemission values from three groups, mostly of simple oxides on GaN. A change of insulator within one group's values was 0.63 eV off, against 1.03 eV for predicting no change, but among the metal oxides alone it was hardly better than predicting no change. Barriers for electrons failed the same check (1.6 eV off, no better than no change), and oxynitrides, the interface's own dipole and the other properties are unchecked.", "properties": {"barrier for holes": {"bar": "missed, with an error in a change of 0.63 eV, where 0.5 was allowed and predicting no change gives 1.03", "least_change_taken_as_resolved": "0.65 eV"}}, "failed": {"barrier for electrons": "an error in a change of 1.63 eV, against a bar of 0.50 and 1.60 for predicting no change"}}, "known_limit": "Against 12 measured cases on GaN and SiC, ten of this method's conduction edges were within about 0.8 eV, as often high as low. MgO's was about 3 eV too low, and that of an oxide of Al and Ti 1.5 eV too high. So a change in the barrier for electrons between insulators was no better than predicting none.", "caveats": ["By our own rule, a cell is partly crystallised if its cations' strongest Bragg peak is over half a perfect crystal's. Glassy ones have 0.15 to 0.4 of it, and some lie between.", "The hybrid's gaps of these glasses can miss those of real films by about 2 eV either way. Silica's is 9.9 eV against a measured 8.9 (Afanas'ev and Stesmans, 2000), and MgO's barriers on GaN are 2.3 eV for holes and 0.1 for electrons, against a measured 1.2 and 2.8 (Supardan and colleagues, 2019)."], "quench_ps": 14.7, "partly_crystallised": false, "density_g_cm3": 3.169, "optical_permittivity_zz": 2.648, "gap_ev": {"r2scan": 4.658, "hse06": 6.73, "dielectric_dependent_pbe0": 8.117, "dielectric_dependent_pbe0_with_vibrations": 7.889}, "cations": {"B": {"anions_around": 3.075, "median_bond_angstrom": 1.375}, "La": {"anions_around": 7.5, "median_bond_angstrom": 2.557}}, "largest_force_left_ev_angstrom": 0.197, "structure_from_learned_potential": {"lattice_angstrom": [[11.886, 0.0, 0.0], [0.0, 11.886, 0.0], [0.0, 0.0, 11.886]], "sites_fractional": [["O", 0.5034, 0.2588, 0.5155], ["O", 0.7532, 0.0849, 0.7167], ["O", 0.5444, 0.9549, 0.2847], ["O", 0.0474, 0.2126, 0.1005], ["B", 0.2865, 0.3338, 0.2222], ["La", 0.1805, 0.0443, 0.3628], ["B", 0.455, 0.0207, 0.254], ["B", 0.9724, 0.7157, 0.7479], ["O", 0.6506, 0.7361, 0.0445], ["O", 0.4995, 0.6849, 0.6316], ["B", 0.0228, 0.2435, 0.2153], ["La", 0.3961, 0.0846, 0.82], ["La", 0.6914, 0.0911, 0.3023], ["O", 0.7719, 0.6692, 0.2962], ["O", 0.9514, 0.3356, 0.2118], ["O", 0.2739, 0.1982, 0.519], ["O", 0.1409, 0.7013, 0.2313], ["B", 0.5415, 0.3038, 0.4151], ["B", 0.8543, 0.5951, 0.2828], ["B", 0.7823, 0.1597, 0.7907], ["O", 0.269, 0.0044, 0.5527], ["B", 0.5701, 0.5015, 0.9817], ["B", 0.8639, 0.7659, 0.9178], ["B", 0.3743, 0.8231, 0.9506], ["O", 0.1682, 0.2346, 0.8995], ["B", 0.1602, 0.4451, 0.3437], ["B", 0.6847, 0.6755, 0.9477], ["B", 0.8749, 0.763, 0.5358], ["O", 0.9969, 0.4518, 0.8504], ["O", 0.6113, 0.2582, 0.3436], ["O", 0.3489, 0.0092, 0.2883], ["O", 0.939, 0.8184, 0.4522], ["O", 0.4841, 0.2124, 0.92], ["B", 0.0004, 0.673, 0.045], ["O", 0.948, 0.7958, 0.8281], ["La", 0.1483, 0.868, 0.8916], ["O", 0.8659, 0.4422, 0.6962], ["O", 0.6899, 0.6299, 0.5934], ["B", 0.6585, 0.8515, 0.0422], ["La", 0.6133, 0.7716, 0.3061], ["O", 0.2008, 0.6022, 0.6222], ["O", 0.9739, 0.0379, 0.1413], ["O", 0.2609, 0.4902, 0.9147], ["B", 0.1651, 0.6796, 0.6975], ["B", 0.8912, 0.911, 0.397], ["B", 0.4752, 0.781, 0.5682], ["B", 0.8333, 0.3338, 0.6835], ["O", 0.3734, 0.8332, 0.5882], ["B", 0.781, 0.5795, 0.541], ["O", 0.9031, 0.86, 0.1926], ["O", 0.8526, 0.3253, 0.3845], ["O", 0.2627, 0.3855, 0.1261], ["O", 0.3521, 0.2385, 0.2331], ["O", 0.7186, 0.8966, 0.1343], ["O", 0.7802, 0.9354, 0.4064], ["O", 0.4761, 0.7893, 0.9057], ["O", 0.6523, 0.5679, 0.9308], ["O", 0.7554, 0.7303, 0.875], ["B", 0.3243, 0.1083, 0.5602], ["O", 0.3261, 0.4007, 0.7338], ["B", 0.7578, 0.149, 0.0122], ["B", 0.4455, 0.2146, 0.1701], ["B", 0.9325, 0.5, 0.7727], ["O", 0.8744, 0.6452, 0.5211], ["O", 0.5388, 0.9376, 0.7806], ["O", 0.7765, 0.1313, 0.9091], ["O", 0.5388, 0.5017, 0.5646], ["B", 0.5224, 0.1469, 0.5405], ["O", 0.9265, 0.6132, 0.7533], ["O", 0.4937, 0.5435, 0.0527], ["O", 0.2102, 0.7185, 0.7919], ["O", 0.831, 0.483, 0.2612], ["O", 0.0384, 0.579, 0.1006], ["O", 0.1043, 0.8993, 0.2123], ["B", 0.5146, 0.2977, 0.9884], ["O", 0.8118, 0.2983, 0.575], ["O", 0.4134, 0.6972, 0.2606], ["O", 0.9691, 0.6244, 0.2901], ["B", 0.5441, 0.8803, 0.8776], ["B", 0.8135, 0.3693, 0.4843], ["O", 0.1315, 0.5055, 0.2519], ["O", 0.0763, 0.0643, 0.9695], ["B", 0.0337, 0.1014, 0.07], ["O", 0.1929, 0.0549, 0.8117], ["O", 0.0637, 0.7726, 0.0625], ["O", 0.4921, 0.2936, 0.1026], ["O", 0.5703, 0.3904, 0.9469], ["La", 0.6791, 0.9354, 0.6236], ["B", 0.5224, 0.5038, 0.4506], ["B", 0.8317, 0.8718, 0.1048], ["O", 0.7728, 0.4769, 0.4901], ["B", 0.5783, 0.6078, 0.6007], ["B", 0.2946, 0.4485, 0.8229], ["B", 0.9845, 0.945, 0.2173], ["B", 0.2901, 0.8885, 0.532], ["O", 0.3403, 0.9324, 0.9303], ["O", 0.4947, 0.1109, 0.1853], ["O", 0.3187, 0.5891, 0.4096], ["La", 0.0957, 0.3872, 0.9959], ["B", 0.1466, 0.1259, 0.8888], ["O", 0.7457, 0.1622, 0.1151], ["O", 0.6055, 0.0839, 0.5026], ["B", 0.0637, 0.5974, 0.2194], ["O", 0.216, 0.844, 0.4598], ["O", 0.0572, 0.7358, 0.6667], ["O", 0.967, 0.9789, 0.3364], ["O", 0.0753, 0.197, 0.2997], ["O", 0.5194, 0.6049, 0.3953], ["B", 0.8787, 0.3838, 0.2877], ["La", 0.1139, 0.6726, 0.4571], ["O", 0.9105, 0.6695, 0.9813], ["O", 0.613, 0.9204, 0.9648], ["O", 0.2466, 0.3676, 0.3288], ["B", 0.4061, 0.6329, 0.3533], ["O", 0.4336, 0.1016, 0.6088], ["O", 0.1238, 0.4626, 0.4494], ["B", 0.1065, 0.7925, 0.1711], ["La", 0.2985, 0.4151, 0.5365], ["La", 0.3265, 0.5901, 0.1073], ["O", 0.553, 0.8228, 0.4972], ["O", 0.4912, 0.4097, 0.3944], ["O", 0.8275, 0.8172, 0.6189], ["O", 0.8232, 0.2661, 0.7753], ["O", 0.8552, 0.8635, 0.9939], ["O", 0.3008, 0.756, 0.0058]]}, "structure_after_r2scan": {"lattice_angstrom": [[11.608, 0.292, 0.746], [0.292, 11.777, -0.772], [0.746, -0.772, 11.689]], "sites_fractional": [["O", 0.4761, 0.2941, 0.5047], ["O", 0.7225, 0.1299, 0.7494], ["O", 0.5838, 0.0163, 0.2996], ["O", 0.0427, 0.2148, 0.1393], ["B", 0.3392, 0.3505, 0.1931], ["La", 0.1924, 0.0565, 0.3374], ["B", 0.4956, 0.0481, 0.2392], ["B", 0.0222, 0.6493, 0.716], ["O", 0.5859, 0.7104, 0.9735], ["O", 0.4805, 0.7328, 0.6468], ["B", 0.013, 0.2559, 0.26], ["La", 0.3125, 0.0767, 0.7981], ["La", 0.7408, 0.1276, 0.3492], ["O", 0.7659, 0.6833, 0.3372], ["O", 0.9109, 0.3253, 0.2824], ["O", 0.2655, 0.197, 0.48], ["O", 0.1183, 0.6566, 0.1873], ["B", 0.5377, 0.3411, 0.4126], ["B", 0.8412, 0.5936, 0.3318], ["B", 0.7861, 0.1583, 0.8305], ["O", 0.2474, 0.0367, 0.5762], ["B", 0.5713, 0.462, 0.9275], ["B", 0.8686, 0.6994, 0.9046], ["B", 0.3252, 0.8812, 0.9826], ["O", 0.1384, 0.1879, 0.9006], ["B", 0.1637, 0.4399, 0.3129], ["B", 0.6663, 0.636, 0.8975], ["B", 0.8736, 0.7917, 0.5878], ["O", 0.0498, 0.4873, 0.8856], ["O", 0.6314, 0.2923, 0.3491], ["O", 0.3813, 0.0331, 0.2714], ["O", 0.9409, 0.8176, 0.4873], ["O", 0.3697, 0.2484, 0.8902], ["B", 0.9949, 0.572, 0.9887], ["O", 0.9633, 0.7124, 0.8094], ["La", 0.1002, 0.8411, 0.9038], ["O", 0.0111, 0.3449, 0.7383], ["O", 0.6781, 0.6757, 0.6409], ["B", 0.6399, 0.8138, 0.992], ["La", 0.6278, 0.8159, 0.3186], ["O", 0.2772, 0.6105, 0.5529], ["O", 0.009, 0.0356, 0.1966], ["O", 0.2906, 0.5271, 0.9093], ["B", 0.2177, 0.6531, 0.654], ["B", 0.8996, 0.8909, 0.4145], ["B", 0.4497, 0.8198, 0.5872], ["B", 0.906, 0.2957, 0.7446], ["O", 0.3328, 0.8612, 0.6111], ["B", 0.7836, 0.6136, 0.6195], ["O", 0.8552, 0.9016, 0.1798], ["O", 0.8317, 0.336, 0.4773], ["O", 0.3268, 0.4073, 0.1042], ["O", 0.4145, 0.2585, 0.1943], ["O", 0.6982, 0.832, 0.0898], ["O", 0.7921, 0.9449, 0.4339], ["O", 0.4407, 0.8989, 0.9905], ["O", 0.6452, 0.5264, 0.8598], ["O", 0.7619, 0.6902, 0.8575], ["B", 0.3098, 0.1288, 0.5467], ["O", 0.26, 0.4417, 0.7201], ["B", 0.775, 0.1331, 0.0438], ["B", 0.4892, 0.1935, 0.1085], ["B", 0.0291, 0.4572, 0.775], ["O", 0.8805, 0.6726, 0.5921], ["O", 0.4969, 0.9776, 0.8113], ["O", 0.7617, 0.1144, 0.9379], ["O", 0.5571, 0.5534, 0.543], ["B", 0.5078, 0.1926, 0.5441], ["O", 0.0284, 0.532, 0.6942], ["O", 0.5324, 0.503, 0.0371], ["O", 0.2403, 0.6452, 0.7663], ["O", 0.805, 0.4968, 0.3793], ["O", 0.003, 0.5111, 0.0865], ["O", 0.0624, 0.8407, 0.1276], ["B", 0.4727, 0.2821, 0.9239], ["O", 0.8292, 0.3156, 0.671], ["O", 0.4708, 0.7369, 0.2338], ["O", 0.958, 0.598, 0.2938], ["B", 0.521, 0.929, 0.9051], ["B", 0.8185, 0.3879, 0.5913], ["O", 0.1141, 0.4542, 0.2167], ["O", 0.0168, 0.0562, 0.9958], ["B", 0.021, 0.1025, 0.1087], ["O", 0.1035, 0.0079, 0.8028], ["O", 0.0713, 0.671, 0.0009], ["O", 0.523, 0.2247, 0.0031], ["O", 0.5366, 0.3614, 0.8716], ["La", 0.6582, 0.9793, 0.6482], ["B", 0.5057, 0.5494, 0.4447], ["B", 0.8166, 0.8515, 0.0807], ["O", 0.7954, 0.5007, 0.6249], ["B", 0.5722, 0.6536, 0.611], ["B", 0.267, 0.5343, 0.8006], ["B", 0.9755, 0.9168, 0.2043], ["B", 0.2694, 0.9178, 0.5405], ["O", 0.2597, 0.9628, 0.9422], ["O", 0.5341, 0.0942, 0.1373], ["O", 0.315, 0.6301, 0.2988], ["La", 0.1824, 0.3702, 0.9844], ["B", 0.0806, 0.0908, 0.8948], ["O", 0.7923, 0.1453, 0.1463], ["O", 0.6128, 0.1419, 0.5321], ["B", 0.0396, 0.5499, 0.1946], ["O", 0.2234, 0.8727, 0.4483], ["O", 0.1051, 0.7081, 0.6505], ["O", 0.986, 0.9021, 0.325], ["O", 0.076, 0.2222, 0.3377], ["O", 0.4874, 0.6466, 0.3968], ["B", 0.8512, 0.39, 0.3787], ["La", 0.1317, 0.69, 0.4122], ["O", 0.8841, 0.6105, 0.9714], ["O", 0.633, 0.8978, 0.9223], ["O", 0.2668, 0.3731, 0.2994], ["B", 0.4195, 0.6712, 0.3098], ["O", 0.4112, 0.1403, 0.5981], ["O", 0.124, 0.4893, 0.4218], ["B", 0.0848, 0.7232, 0.1089], ["La", 0.2712, 0.4054, 0.5231], ["La", 0.3741, 0.6215, 0.0767], ["O", 0.5283, 0.8697, 0.5186], ["O", 0.478, 0.4439, 0.3955], ["O", 0.816, 0.8699, 0.6649], ["O", 0.8813, 0.2244, 0.8262], ["O", 0.883, 0.8174, 0.9783], ["O", 0.278, 0.7842, 0.0082]]}, "run_times": ["r²SCAN and HSE06 on the channel's crystal in our DFT code (4 atoms): 11 s on 16 vCPUs (Intel Xeon).", "melt, quench and vibrations of the glass with PET-MAD, 6 runs (125 atoms): 1,100 to 3,054 s each on 4 vCPUs (AMD EPYC, Intel Xeon).", "r²SCAN relaxation of the glass in our DFT code, 6 runs (125 atoms): 341 to 1,145 s each on 16 vCPUs (AMD EPYC, Intel Xeon).", "levels of the glass in our DFT code, once with HSE06 and twice with dielectric-dependent PBE0, 6 runs (125 atoms): 296 to 749 s each on 16 vCPUs (AMD EPYC, Intel Xeon).", "melt and quench of the insulator on the channel with PET-MAD, 10 runs (302 atoms): 849 to 2,115 s each on 16 vCPUs (AMD EPYC, Intel Xeon).", "r²SCAN relaxation of the stack in our DFT code, 10 runs (392 atoms): 367 to 1,324 s each on 16 vCPUs (AMD EPYC, Intel Xeon)."]}